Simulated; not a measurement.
{"formula": "C15H19ClO3", "space_group": "P-1", "property": "band gap", "method": {"name": "HSE06, without phonons or spin–orbit coupling, but for the values that name the coupling", "program": "dft", "known_error": "In our tests on crystals of molecules or rare-gas atoms, HSE06's gap was 2 to 4.6 eV narrower than our G₀W₀'s and 3.8 narrower than one measured band gap, though 0.3 above one edge of absorption."}, "notes": ["Coordinates of k are in the reciprocal axes of the conventional cell."], "structure": {"cell": {"a": 8.392, "b": 9.09, "c": 10.428, "alpha": 71.42, "beta": 75.01, "gamma": 73.03}, "sites": [["C", "2i", 0.0122, 0.2132, 0.2745], ["C", "2i", 0.0184, 0.2589, 0.1329], ["C", "2i", 0.1136, 0.6248, 0.92], ["C", "2i", 0.1048, 0.0979, 0.834], ["C", "2i", 0.122, 0.7173, 0.6376], ["C", "2i", 0.1963, 0.2583, 0.5974], ["C", "2i", 0.25, 0.5511, 0.8343], ["C", "2i", 0.252, 0.5988, 0.6927], ["C", "2i", 0.2558, 0.1351, 0.7235], ["C", "2i", 0.3487, 0.5551, 0.2732], ["C", "2i", 0.382, 0.4217, 0.9014], ["C", "2i", 0.3737, -0.0154, 0.6903], ["C", "2i", 0.3679, 0.8085, 0.0889], ["C", "2i", 0.4752, 0.266, 0.7219], ["C", "2i", 0.466, 0.6665, 0.1861], ["H", "2i", 0.0224, 0.2068, 0.8584], ["H", "2i", 0.0322, 0.0434, 0.7969], ["H", "2i", 0.1123, 0.586, 1.0297], ["H", "2i", 0.1256, 0.2045, 0.0663], ["H", "2i", 0.1094, 0.2141, 0.5651], ["H", "2i", 0.1284, 0.3713, 0.6218], ["H", "2i", 0.1279, 0.7566, 0.5274], ["H", "2i", 0.1454, 0.015, 0.9275], ["H", "2i", 0.2362, 0.623, 0.327], ["H", "2i", 0.301, 0.2781, 0.5122], ["H", "2i", 0.2636, 0.8767, 0.1488], ["H", "2i", 0.3045, 0.9275, 0.652], ["H", "2i", 0.3107, 0.505, 0.2068], ["H", "2i", 0.3547, 0.5474, 0.6213], ["H", "2i", 0.3172, 0.7642, 0.0258], ["H", "2i", 0.4094, 0.4574, 0.3501], ["H", "2i", 0.4189, 0.9002, 0.7817], ["H", "2i", 0.4821, 0.012, 0.6113], ["H", "2i", 0.4496, 0.8862, 0.0204], ["O", "2i", 0.3414, 0.2049, 0.7906], ["O", "2i", 0.3702, 0.3855, 0.0259], ["O", "2i", 0.4552, 0.735, 0.3953], ["Cl", "2i", 0.1738, 0.0627, 0.3418]], "relaxed_in": "r²SCAN+rVV10", "starting_structure": "a measured one from the Crystallography Open Database"}, "values": {"band_gap_eV": 4.47, "gap_type": "direct", "valence_top_at": "zone-boundary point k = (0.5, 0, 0.5)", "conduction_bottom_at": "zone-boundary point k = (0.5, 0, 0.5)", "least_direct_gap_eV": 4.47, "band_gap_with_spin_orbit_eV": 4.47}, "ground_state": {"method": "r²SCAN+rVV10", "program": "dft", "energy_above_hull_meV_per_atom": 155, "band_gap_eV": 3.3, "magnetic_order": "none"}, "notes_on_the_results": {"notes": ["The conduction bands are as low at the zone-boundary point k = (0.5, 0, 0), to within 0.01 eV.", "Spin–orbit coupling doesn't change the gap in r²SCAN on this structure, and so is taken not to change HSE06's.", "The remaining notes are on the crystal's structure and ground state.", "Its volume ends 10% smaller than in the measured structure from which it began. The calculation leaves out thermal and zero-point expansion."]}, "run_times": {"this_property": ["HSE06 single point with band energies (76 atoms, 8 k-points, bands at 6 k-points): 39 s on 32 vCPUs (Intel Xeon).", "r²SCAN single point, 2 runs (76 atoms): 19 s (18 k-points) and 36 s (60 k-points) on 16 vCPUs (Intel Xeon).", "r²SCAN single point with band energies, 2 runs (76 atoms, 18 k-points): 28 s (bands at 70 k-points) and 28 s (bands at 39 k-points) on 16 vCPUs (Intel Xeon).", "r²SCAN+SOC single point with band energies (76 atoms, 18 k-points, with a search for the band edges over many further k-points): 90 s on 16 vCPUs (Intel Xeon).", "Together these used 74 vCPU-minutes.", "Of these, the runs added for a study of the band edges with spin–orbit coupling (methods run: r²SCAN, r²SCAN+SOC) used 54 vCPU-minutes.", "A calculation may also rest on runs that weren't added for it."]}}